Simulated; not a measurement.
{"property": "migration barrier of a dopant or an impurity", "host": "YF3", "host_structure": "orthorhombic", "guest": "Sb", "defect": "interstitial Sb", "charge": 3, "unpaired_electrons": 0, "choice_of_charge": "A rough first look in r²SCAN tried the charges +5, +3, +1 and −1. This one was taken as the lowest of those over part of the gap. It needn't be the stable one at a given Fermi level.", "definition": "The highest point of the lowest path that was found on which the guest can travel without end in at least one direction, counted from the defect's lowest form (a form is a relaxed local minimum), at a fixed charge and spin. As for diffusion in equilibrium, the path needn't pass through that form, though a guest that starts there has to get out of it first. The guest may take a host atom's site while that atom stays beside it (within 3.3 Å for the lowest form, unless the path has a lower one, and about 4.6 Å on the way, or 0.3 Å more in the larger cell). It leaves out the energy to form the defect, and any trapping at others.", "method": "Plane-wave PAW DFT in our DFT code, on the host's r²SCAN lattice, with the supercell fixed and all atoms free. Forms were relaxed from many starts and joined by climbing-image elastic bands, in r²SCAN at 420 eV, in 64 sites with one mean-value k-point. The search then went on from its low forms and hops in 256 sites with the Γ point. In all it took 104 relaxations and 76 bands in r²SCAN. r²SCAN's barrier is from single points on the deciding structures, at 520 eV with one mean-value k-point. HSE06's adds to each of those the change from r²SCAN to HSE06 in the 64-site cell, where both relaxed the forms and the bands. HSE06 had no search of its own. The barrier has no spin polarisation. Single points at 420 eV, with the searches' k-points, then tested the lowest form and the highest saddle against r²SCAN's triplet and, if that lay under 2.5 eV above, against a start with opposite spins. Warnings about magnetism can come from those. A charged cell has a uniform background, and no correction, which would nearly cancel in a barrier. There is no zero-point, thermal, spin–orbit or added dispersion term.", "known_errors": "Against measured barriers of interstitials, r²SCAN missed 13 in covalent semiconductors, mostly silicon, by 0.11 eV on average (at worst 0.75 too low); 5 of H, Li and He in TiO₂, SnO₂ and In₂O₃ by 0.42 eV on average (at worst 1.15 too low); and 10 loosely measured ones, most in nitrides, by 0.43 eV on average (at worst 1.15 too low). HSE06 did about as well. None was of a halogen or in HfO₂, ZrO₂ or Al₂O₃, and a measured barrier can include trapping or be along a harder direction. The search can miss a lower form or path. A second one, with other random starts and twice the effort, moved 3 of 97 barriers by over 0.1 eV. VASP, on the same structures, came within 0.02 eV of 18 r²SCAN barriers of closed-shell defects in hosts with a gap, on average, and 0.11 at worst.", "migration_barrier_eV": {"r2SCAN": 1.29, "HSE06": 1.3}, "r2SCAN_barrier_is_for_travel": "along [0 1 0]", "directions": {"about": "These are r²SCAN's as relaxed, and those by extent count from form A. Directions and planes are in the conventional cell, and stand for their equivalents, which together may span more dimensions than one path does. All but the lowest had a lighter search, and so are upper bounds.", "r2SCAN_barriers_by_extent_of_travel_eV": {"along [0 1 0]": 1.29, "in all three dimensions": 1.86}}, "path": {"about": "Structures and energies here are r²SCAN's as relaxed, before the final single points, and energies count from form A. A letter stands for all of a form's copies by symmetry, and a hop may be taken either way. Up to five of the lowest forms are listed, with those on the path. Other atoms than those named may lie well off their sites.", "forms": {"A": {"r2SCAN_energy_eV": 0.0, "is": "Sb between the sites, with a displaced Y atom 3.0 Å from it. Nearest to the guest are 4 F at 1.98 to 2.11 Å and 1 F at 2.45 Å."}, "B": {"r2SCAN_energy_eV": 0.05, "is": "Sb between the sites. Nearest to the guest are 6 F at 2.03 to 2.21 Å."}, "C": {"r2SCAN_energy_eV": 0.13, "is": "Sb 0.4 Å from a site of Y, with a displaced Y atom 3.1 Å from it. Nearest to the guest are 4 F at 1.99 to 2.15 Å and 1 F at 2.42 Å."}, "D": {"r2SCAN_energy_eV": 0.37, "is": "Sb 0.4 Å from a site of Y, with a displaced Y atom 3.1 Å from it. Nearest to the guest are 6 F at 1.97 to 2.35 Å."}, "E": {"r2SCAN_energy_eV": 0.48, "is": "Sb 0.5 Å from a site of Y, with a displaced Y atom 3.1 Å from it. Nearest to the guest are 6 F at 1.98 to 2.38 Å."}}, "hops": [{"hop": 1, "between": ["B", "B"], "largest_moves": "Sb by 2.7 Å", "r2SCAN_energies_along_it_eV": [0.05, 0.27, 0.48, 0.92, 1.28, 1.29, 1.08, 0.56, 0.23, 0.05], "is_the_highest": true}, {"hop": 2, "between": ["B", "B"], "largest_moves": "Sb by 1.1 Å", "r2SCAN_energies_along_it_eV": [0.05, 0.38, 0.95, 0.38, 0.05]}], "a_sequence_of_hops_that_repeats": [1, 2], "at_the_highest_saddle": "Nearest to the guest are 6 F at 2.00 to 2.37 Å.", "r2SCAN_top_of_the_lowest_path_found_that_passes_through_A_as_relaxed_eV": 1.53}, "r2SCAN_as_relaxed_by_sites_in_the_supercell_eV": {"64": 1.58, "256": 1.29, "64, for the larger cell's form and saddle": 1.58}, "structures": {"about": "The cells are the host's r²SCAN ones. The atoms are those within 4.5 Å of the guest, in Å from it, as r²SCAN relaxed them. The saddle needn't lie beside the lowest form.", "space_group": "Pnma (62)", "conventional_cell_ang": [[6.374, 0.0, 0.0], [0.0, 6.862, 0.0], [0.0, 0.0, 4.377]], "supercell_ang": [[12.748, 0.0, -8.754], [-12.748, 0.0, -8.754], [0.0, 13.723, 8.754]], "lowest_form": ["Sb 0.00 0.00 0.00", "F 0.12 -1.98 -0.12", "F -2.03 0.28 -0.12", "F 1.47 0.26 1.42", "F -0.72 -0.83 1.80", "F -0.87 -0.78 -2.15", "F -0.76 1.56 1.90", "F 2.24 -0.91 -1.03", "F 0.33 2.64 -0.16", "Y 0.95 1.80 -2.25", "F -1.16 1.86 -2.17", "F 2.59 1.69 -0.94", "Y -2.90 0.40 1.99", "F -2.95 -1.80 1.17", "Y -1.14 -3.24 1.37", "Y 0.48 0.40 3.66", "F 1.09 -3.01 1.97", "F 1.64 0.17 -3.40", "F -2.06 -3.06 -0.93", "Y 2.17 -3.12 -0.33", "Y -2.84 0.37 -2.60", "F 3.41 -1.77 1.12", "F -2.96 2.51 1.09", "F 1.13 -3.06 -2.37", "F 2.36 -0.89 3.37", "Y 3.71 0.37 1.97", "Y -1.11 3.86 1.32", "F -4.06 -0.92 -1.13", "F 2.33 1.66 3.31", "F 0.24 -4.40 -0.02", "F -1.78 0.35 4.04", "Y -1.07 -3.05 -3.02", "Y 3.76 0.18 -2.36", "F 3.44 2.57 1.20", "F 1.13 3.83 2.00"], "highest_saddle": ["Sb 0.00 0.00 0.00", "F 1.70 -0.14 -1.05", "F -1.57 -0.12 -1.34", "F -1.50 1.27 0.77", "F 0.01 1.65 -1.39", "F -1.42 -1.44 0.81", "F 0.01 -1.93 -1.38", "F 1.89 1.13 1.62", "F 1.77 -1.34 1.68", "Y -0.28 -0.20 2.93", "Y 0.27 -0.20 -3.04", "F 0.68 3.23 0.43", "Y -3.34 -0.13 0.36", "F -0.16 2.01 2.77", "Y 3.40 -0.14 0.45", "F -2.43 -0.13 2.69", "F 0.72 -3.54 0.44", "F -0.19 -2.39 2.77", "F 3.07 2.00 -0.51", "Y -1.52 3.42 -0.22", "F 1.99 1.22 -2.96", "F 3.06 -2.27 -0.45", "F 2.05 -1.52 -2.94", "Y -1.48 -3.63 -0.21", "F -3.37 1.99 -0.52", "F -3.32 -2.24 -0.51", "F -1.29 1.12 -3.79", "Y 1.82 3.30 -1.91", "F -1.34 -1.43 -3.80", "Y 1.80 -3.57 -1.88", "Y 1.76 3.28 2.48", "F 1.21 -0.13 4.32"]}, "warnings_in_any_run_including_those_set_aside": {"cutoff_below_recommended": "The cutoff of 420 eV is below the recommended 500 eV.", "changed_orbitals": "An atom's p, d or f electrons moved to other orbitals or atoms between two SCF runs.", "neb_end_point": "The last end point is at least 0.140 eV higher than another geometry on the same side of the energy maximum, so the barrier from this end point is underestimated."}, "run_times": ["a first look at one charge, with several r²SCAN relaxations side by side, in our DFT code (65 atoms): 118 s on 16 vCPUs (AMD EPYC).", "a stretch of the search, which is many r²SCAN relaxations and elastic bands, in our DFT code, 3 runs (65 to 257 atoms): 2,460 to 6,014 s each on 16 vCPUs (AMD EPYC).", "r²SCAN single point, in our DFT code, 2 runs (65 atoms): 12 to 16 s each on 16 vCPUs (AMD EPYC).", "r²SCAN single point, at the higher cutoff and on the finer mesh, in our DFT code, 4 runs (257 atoms): 69 to 83 s each on 16 vCPUs (AMD EPYC).", "relaxations in r²SCAN and then in HSE06, in our DFT code, 3 runs (65 atoms): 54 to 68 s each on 16 vCPUs (AMD EPYC).", "elastic bands in r²SCAN and then in HSE06, with their ends' relaxations, in our DFT code (65 atoms): 328 s on 16 vCPUs (AMD EPYC).", "HSE06 single point, in our DFT code (65 atoms): 39 s on 16 vCPUs (AMD EPYC).", "r²SCAN single points that test a closed shell against spin-polarised states, in our DFT code, 3 runs (65 to 257 atoms): 31 to 189 s each on 16 vCPUs (AMD EPYC)."]}